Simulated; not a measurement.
{"material": "amorphous Si₀.₈Hf₀.₂O₁.₂₂N₀.₅₂ on GaN", "family": "amorphous insulators on GaN and silicon carbide", "design": {"channel": "GaN", "host": "Si", "guest": "Hf", "share": 0.2, "nitrogen": 0.3}, "what": "one cell of amorphous Si₀.₈Hf₀.₂O₁.₂₂N₀.₅₂", "formula": "Hf8N22O51Si34", "method": "Quenched from the melt with the learned potential PET-MAD, which also gave the vibrations, and relaxed with its cell in r²SCAN (our DFT code). The gap with vibrations is from one snapshot, so its difference from the gap at rest is noisy. A gap is at Γ. It passes over one filled level for every 20 anions, and up to as many empty ones that are spread over fewer than ten atoms. The optical permittivity is from r²SCAN in VASP.", "check_against_measurements": {"summary": "Barriers for holes were compared with 18 photoemission values from three groups, mostly of simple oxides on GaN. A change of insulator within one group's values was 0.63 eV off, against 1.03 eV for predicting no change, but among the metal oxides alone it was hardly better than predicting no change. Barriers for electrons failed the same check (1.6 eV off, no better than no change), and oxynitrides, the interface's own dipole and the other properties are unchecked.", "properties": {"barrier for holes": {"bar": "missed, with an error in a change of 0.63 eV, where 0.5 was allowed and predicting no change gives 1.03", "least_change_taken_as_resolved": "0.65 eV"}}, "failed": {"barrier for electrons": "an error in a change of 1.63 eV, against a bar of 0.50 and 1.60 for predicting no change"}}, "known_limit": "Against 12 measured cases on GaN and SiC, ten of this method's conduction edges were within about 0.8 eV, as often high as low. MgO's was about 3 eV too low, and that of an oxide of Al and Ti 1.5 eV too high. So a change in the barrier for electrons between insulators was no better than predicting none.", "caveats": ["By our own rule, a cell is partly crystallised if its cations' strongest Bragg peak is over half a perfect crystal's. Glassy ones have 0.15 to 0.4 of it, and some lie between.", "The hybrid's gaps of these glasses can miss those of real films by about 2 eV either way. Silica's is 9.9 eV against a measured 8.9 (Afanas'ev and Stesmans, 2000), and MgO's barriers on GaN are 2.3 eV for holes and 0.1 for electrons, against a measured 1.2 and 2.8 (Supardan and colleagues, 2019)."], "quench_ps": 13.8, "partly_crystallised": false, "density_g_cm3": 3.894, "optical_permittivity_zz": 3.034, "gap_ev": {"r2scan": 4.543, "hse06": 5.516, "dielectric_dependent_pbe0": 7.012, "dielectric_dependent_pbe0_with_vibrations": 7.026}, "cations": {"Hf": {"anions_around": 5.75, "median_bond_angstrom": 2.067}, "Si": {"anions_around": 4.029, "median_bond_angstrom": 1.667}}, "largest_force_left_ev_angstrom": 0.025, "structure_from_learned_potential": {"lattice_angstrom": [[11.452, 0.0, 0.0], [0.0, 11.452, 0.0], [0.0, 0.0, 11.452]], "sites_fractional": [["O", 0.2473, 0.1266, 0.0672], ["O", 0.2681, 0.7296, 0.1203], ["O", 0.8956, 0.4657, 0.6323], ["N", 0.7833, 0.4049, 0.4063], ["Si", 0.8545, 0.298, 0.339], ["O", 0.7189, 0.8543, 0.509], ["O", 0.5005, 0.9399, 0.2051], ["Si", 0.8727, 0.143, 0.5716], ["Si", 0.8879, 0.6512, 0.0768], ["Si", 0.397, 0.8218, 0.4378], ["N", 0.1436, 0.3026, 0.4691], ["Hf", 0.9882, 0.9173, 0.6259], ["Si", 0.2434, 0.8599, 0.069], ["O", 0.362, 0.9054, 0.0126], ["Si", 0.7009, 0.9246, 0.6328], ["O", 0.3397, 0.5881, 0.5206], ["Si", 0.9293, 0.4422, 0.7671], ["Si", 0.6526, 0.6332, 0.1408], ["Si", 0.2461, 0.3727, 0.5509], ["Si", 0.7876, 0.7297, 0.5279], ["O", 0.2179, 0.666, 0.7122], ["N", 0.8194, 0.0154, 0.6274], ["O", 0.6121, 0.347, 0.7102], ["O", 0.6897, 0.6694, 0.6151], ["Si", 0.267, 0.9828, 0.7347], ["Si", 0.4847, 0.8349, 0.7445], ["O", 0.4484, 0.3223, 0.1428], ["N", 0.5606, 0.5186, 0.4831], ["O", 0.5102, 0.7366, 0.458], ["N", 0.338, 0.1065, 0.2793], ["O", 0.6593, 0.5844, 0.816], ["Hf", 0.0015, 0.4374, 0.501], ["O", 0.9409, 0.9617, 0.2664], ["Si", 0.0233, 0.5173, 0.2681], ["Si", 0.423, 0.3742, 0.0089], ["O", 0.0042, 0.5733, 0.3959], ["Si", 0.7397, 0.5188, 0.9148], ["Si", 0.3252, 0.1411, 0.9486], ["N", 0.3753, 0.3742, 0.4457], ["O", 0.7748, 0.6428, 0.4175], ["O", 0.3111, 0.8087, 0.5512], ["N", 0.5487, 0.9413, 0.6554], ["O", 0.3344, 0.0495, 0.6287], ["N", 0.5583, 0.1551, 0.3073], ["Si", 0.6781, 0.143, 0.2201], ["O", 0.7218, 0.0108, 0.238], ["O", 0.6809, 0.1745, 0.8539], ["O", 0.9533, 0.8698, 0.8252], ["N", 0.4472, 0.9615, 0.434], ["N", 0.8267, 0.2415, 0.6753], ["O", 0.554, 0.3248, 0.9594], ["Si", 0.1201, 0.2773, 0.3268], ["Si", 0.3258, 0.3859, 0.813], ["O", 0.2619, 0.0742, 0.8428], ["O", 0.3526, 0.8754, 0.7714], ["Si", 0.6999, 0.523, 0.3886], ["N", 0.8024, 0.4013, 0.8462], ["O", 0.7823, 0.2383, 0.2332], ["N", 0.3346, 0.2853, 0.9208], ["O", 0.9218, 0.121, 0.8619], ["Hf", 0.5274, 0.6216, 0.9111], ["Si", 0.4156, 0.5176, 0.4202], ["O", 0.2144, 0.4682, 0.8281], ["Hf", 0.4151, 0.2627, 0.2945], ["O", 0.4705, 0.1007, 0.9579], ["O", 0.0063, 0.1304, 0.6427], ["N", 0.1479, 0.4752, 0.6014], ["O", 0.9891, 0.7434, 0.0416], ["N", 0.7746, 0.7237, 0.1425], ["N", 0.1628, 0.5597, 0.2301], ["O", 0.701, 0.9391, 0.0037], ["O", 0.0162, 0.5546, 0.7915], ["O", 0.4279, 0.4751, 0.8788], ["Si", 0.9536, 0.2036, 0.7555], ["Si", 0.9919, 0.0567, 0.3574], ["Si", 0.4604, 0.0299, 0.5683], ["Si", 0.2751, 0.6676, 0.2479], ["N", 0.6421, 0.5369, 0.0268], ["O", 0.542, 0.7188, 0.0905], ["Hf", 0.5302, 0.8919, 0.0436], ["Si", 0.1451, 0.5431, 0.7319], ["O", 0.5329, 0.8015, 0.8754], ["Hf", 0.8116, 0.9826, 0.8677], ["O", 0.1495, 0.8691, 0.9622], ["Si", 0.5594, 0.6523, 0.5658], ["O", 0.3228, 0.4703, 0.0655], ["N", 0.9967, 0.3641, 0.3004], ["O", 0.9145, 0.7631, 0.5788], ["Hf", 0.8219, 0.9036, 0.1564], ["Si", 0.0109, 0.8547, 0.9547], ["O", 0.9239, 0.9515, 0.0181], ["Si", 0.4665, 0.0333, 0.3043], ["O", 0.2327, 0.3326, 0.2437], ["N", 0.8986, 0.172, 0.4244], ["O", 0.8543, 0.5918, 0.954], ["O", 0.195, 0.938, 0.1777], ["O", 0.6495, 0.1536, 0.0819], ["O", 0.1433, 0.9326, 0.698], ["O", 0.3133, 0.7735, 0.3336], ["Si", 0.217, 0.0766, 0.1993], ["O", 0.0288, 0.9795, 0.4703], ["O", 0.7273, 0.8714, 0.7619], ["O", 0.9347, 0.5513, 0.1646], ["Si", 0.2736, 0.4645, 0.1971], ["Si", 0.5867, 0.1899, 0.9641], ["Hf", 0.5009, 0.3267, 0.5841], ["N", 0.3731, 0.5511, 0.2802], ["N", 0.3444, 0.3463, 0.6699], ["O", 0.5162, 0.1597, 0.5532], ["Si", 0.3244, 0.6874, 0.6235], ["O", 0.016, 0.3265, 0.7843], ["N", 0.4658, 0.6909, 0.6837], ["N", 0.1005, 0.1355, 0.2798], ["O", 0.6401, 0.5581, 0.2616], ["Si", 0.726, 0.2923, 0.7706]]}, "structure_after_r2scan": {"lattice_angstrom": [[11.392, -0.178, 0.248], [-0.178, 11.526, 0.046], [0.248, 0.046, 11.398]], "sites_fractional": [["O", 0.2448, 0.1282, 0.0689], ["O", 0.2664, 0.7355, 0.1212], ["O", 0.9001, 0.4698, 0.6403], ["N", 0.7698, 0.3995, 0.4091], ["Si", 0.8509, 0.2991, 0.3425], ["O", 0.7289, 0.8531, 0.5071], ["O", 0.496, 0.9424, 0.2027], ["Si", 0.8751, 0.1414, 0.5744], ["Si", 0.8844, 0.6471, 0.0868], ["Si", 0.4027, 0.8236, 0.4358], ["N", 0.146, 0.3025, 0.4675], ["Hf", 0.9919, 0.9175, 0.6235], ["Si", 0.2386, 0.8638, 0.07], ["O", 0.3592, 0.9142, 0.0123], ["Si", 0.7043, 0.9192, 0.6333], ["O", 0.3384, 0.588, 0.5179], ["Si", 0.9272, 0.4404, 0.7751], ["Si", 0.6431, 0.6311, 0.1421], ["Si", 0.2497, 0.3674, 0.551], ["Si", 0.7926, 0.7281, 0.5258], ["O", 0.2138, 0.6627, 0.7125], ["N", 0.8234, 0.0126, 0.6358], ["O", 0.6138, 0.3484, 0.7016], ["O", 0.6875, 0.6695, 0.613], ["Si", 0.2693, 0.9845, 0.7357], ["Si", 0.4801, 0.8339, 0.7436], ["O", 0.4486, 0.3269, 0.1377], ["N", 0.5587, 0.5228, 0.4828], ["O", 0.5151, 0.7402, 0.4544], ["N", 0.3327, 0.1046, 0.2811], ["O", 0.6711, 0.5916, 0.8251], ["Hf", 0.0072, 0.432, 0.5094], ["O", 0.9313, 0.9619, 0.2677], ["Si", 0.027, 0.5201, 0.276], ["Si", 0.4287, 0.3775, 0.0026], ["O", 0.0138, 0.5697, 0.408], ["Si", 0.7338, 0.5118, 0.9243], ["Si", 0.3257, 0.1432, 0.9487], ["N", 0.3788, 0.3739, 0.4415], ["O", 0.781, 0.6407, 0.4155], ["O", 0.3126, 0.8069, 0.5506], ["N", 0.5522, 0.9394, 0.6529], ["O", 0.3436, 0.0513, 0.6296], ["N", 0.5541, 0.161, 0.2983], ["Si", 0.6791, 0.1495, 0.2131], ["O", 0.7172, 0.0178, 0.2324], ["O", 0.6741, 0.1738, 0.8438], ["O", 0.9539, 0.8649, 0.8237], ["N", 0.4531, 0.9639, 0.4326], ["N", 0.8299, 0.2429, 0.6739], ["O", 0.5593, 0.3274, 0.952], ["Si", 0.1179, 0.2792, 0.3263], ["Si", 0.3303, 0.3839, 0.8089], ["O", 0.2635, 0.075, 0.844], ["O", 0.3483, 0.8753, 0.7715], ["Si", 0.6993, 0.5228, 0.3897], ["N", 0.7941, 0.3982, 0.8485], ["O", 0.7877, 0.2414, 0.2313], ["N", 0.3371, 0.2871, 0.9201], ["O", 0.9151, 0.117, 0.8619], ["Hf", 0.5276, 0.6218, 0.9096], ["Si", 0.4168, 0.5187, 0.4172], ["O", 0.2206, 0.466, 0.8298], ["Hf", 0.4116, 0.2637, 0.289], ["O", 0.4687, 0.1067, 0.9615], ["O", 0.0083, 0.1346, 0.642], ["N", 0.1506, 0.4647, 0.6089], ["O", 0.9869, 0.7358, 0.0354], ["N", 0.7673, 0.7229, 0.1401], ["N", 0.1675, 0.5597, 0.2293], ["O", 0.6957, 0.9377, 0.0041], ["O", 0.0182, 0.5489, 0.8036], ["O", 0.4362, 0.4736, 0.8672], ["Si", 0.951, 0.2036, 0.7567], ["Si", 0.9839, 0.0589, 0.3549], ["Si", 0.4707, 0.0311, 0.5662], ["Si", 0.2795, 0.6703, 0.2473], ["N", 0.6259, 0.5332, 0.0317], ["O", 0.5358, 0.7175, 0.0945], ["Hf", 0.5242, 0.8867, 0.0438], ["Si", 0.1469, 0.5362, 0.7377], ["O", 0.5235, 0.7997, 0.8748], ["Hf", 0.8115, 0.9728, 0.8644], ["O", 0.148, 0.8704, 0.9629], ["Si", 0.5585, 0.6555, 0.5624], ["O", 0.3342, 0.4773, 0.0608], ["N", 0.9962, 0.3666, 0.3058], ["O", 0.9184, 0.7629, 0.5775], ["Hf", 0.8138, 0.9042, 0.1581], ["Si", 0.0093, 0.8505, 0.9531], ["O", 0.9213, 0.9442, 0.0175], ["Si", 0.4628, 0.0366, 0.3013], ["O", 0.2339, 0.3354, 0.2397], ["N", 0.8931, 0.171, 0.425], ["O", 0.8522, 0.5679, 0.9767], ["O", 0.186, 0.9384, 0.1802], ["O", 0.6577, 0.1632, 0.074], ["O", 0.1449, 0.9383, 0.6948], ["O", 0.3208, 0.7754, 0.3315], ["Si", 0.2132, 0.0764, 0.2011], ["O", 0.0241, 0.984, 0.4668], ["O", 0.7243, 0.8616, 0.7617], ["O", 0.932, 0.5636, 0.1872], ["Si", 0.2792, 0.4682, 0.1942], ["Si", 0.5874, 0.1929, 0.961], ["Hf", 0.5097, 0.3279, 0.5745], ["N", 0.3754, 0.5551, 0.2785], ["N", 0.3489, 0.3431, 0.6652], ["O", 0.5299, 0.1609, 0.5502], ["Si", 0.323, 0.6856, 0.6213], ["O", 0.0113, 0.3257, 0.7914], ["N", 0.4624, 0.6916, 0.6816], ["N", 0.0953, 0.1392, 0.2772], ["O", 0.6397, 0.5559, 0.2645], ["Si", 0.7223, 0.2933, 0.7658]]}, "run_times": ["r²SCAN and HSE06 on the channel's crystal in our DFT code (4 atoms): 11 s on 16 vCPUs (Intel Xeon).", "melt, quench and vibrations of the glass with PET-MAD, 6 runs (115 atoms): 1,674 to 1,772 s each on 4 vCPUs (AMD EPYC).", "r²SCAN relaxation of the glass in our DFT code, 6 runs (115 atoms): 163 to 928 s each on 16 vCPUs (AMD EPYC, Intel Xeon).", "levels of the glass in our DFT code, once with HSE06 and twice with dielectric-dependent PBE0, 6 runs (115 atoms): 235 to 730 s each on 16 vCPUs (AMD EPYC, Intel Xeon).", "melt and quench of the insulator on the channel with PET-MAD, 10 runs (299 atoms): 1,340 to 2,861 s each on 16 vCPUs (AMD EPYC).", "r²SCAN relaxation of the stack in our DFT code, 10 runs (389 atoms): 364 to 1,131 s each on 16 vCPUs (AMD EPYC, Intel Xeon)."]}